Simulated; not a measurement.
{"formula": "Ba2SmInSe5", "space_group": "Cmc2_1", "property": "an insulator's quasiparticle gap, as photoemission measures it", "method": {"name": "a repeat of G₀W₀, starting from the crystal as relaxed in r²SCAN+rVV10", "program": "Our DFT code for the ground state", "settings": {"start": "r²SCAN"}, "as_run": ["VASP couldn't repeat G₀W₀ from r²SCAN. VASP has no PAW file for GW of Sm."], "the_first_calculation_in_general": "One step of many-body perturbation theory corrects a starting functional's band edges for screened exchange and correlation. Excitons, phonons and spin–orbit coupling, which usually lower absorption edges, are left out. Started from r²SCAN it averaged 0.1 eV above 24 simple solids' measured gaps, and started from HSE06 0.3, scattering by 0.2. From r²SCAN, shallow filled d levels left gaps too narrow, by 1.4 eV in CuCl and 0.5 in ZnO, probably partly because our basis is incomplete. Our DFT code calculates the quasiparticle levels. Our own scripts extrapolate them in plane waves and k-points, interpolate the corrections onto the crystal's denser bands, and for heavy atoms may estimate spin–orbit coupling from its effect in r²SCAN.", "caveats": ["Our PAW files hold the 4f electrons of Sm in the core, as those of a trivalent ion, so its 4f moments and levels are left out unless a method treats that shell by name."]}, "values": {}, "structure": {"cell": {"a": 4.302, "b": 18.905, "c": 13.325}, "sites": [["Ba", "4a", 0, 0.1164, 0], ["Ba", "4a", 0, 0.1312, 0.3675], ["Sm", "4a", 0, 0.211, 0.6646], ["In", "4a", 0, 0.4486, 0.2449], ["Se", "4a", 0, 0.0481, 0.6322], ["Se", "4a", 0, 0.2909, 0.021], ["Se", "4a", 0, 0.3143, 0.3158], ["Se", "4a", 0, 0.3588, 0.6813], ["Se", "4a", 0, 0.4948, 0.9166]], "relaxed_in": "r²SCAN+rVV10", "starting_structure": "a measured one from the Crystallography Open Database"}, "notes_on_the_results": {"notes": ["VASP couldn't repeat G₀W₀ from r²SCAN. VASP has no PAW file for GW of Sm."]}}